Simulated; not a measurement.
{"formula": "KCaSbI6", "space_group": "P312", "property": "refractive index and optical absorption", "method": {"name": "r²SCAN with spin–orbit coupling, by independent particles, with the shift that would give HSE06's gap without the coupling, and without excitons, local fields or phonons", "program": "dft", "known_error": "In our tests it missed 15 measured gaps of compounds of Tl, Pb or Bi by 0.4 eV on average, mostly too low, and eight refractive indices were 4% too high."}, "notes": ["Each transition is smeared by 0.1 eV, which limits how well an onset is placed.", "The onsets share the error of HSE06's gap. In our tests on 31 oxides and halides of Zn, Cd, Ga, In, Ge, Sn or Sb, HSE06's gap was nearly always narrower than the measured one, by 0.55 eV on average.", "The remaining notes are on the crystal's structure and ground state.", "The gap of a halide in r²SCAN+rVV10 is typically 25 to 35% too narrow, by our tests.", "With spin–orbit coupling a gap in r²SCAN+rVV10 is usually too narrow, so it needn't be nearer the real one than the gap without."], "structure": {"cell": {"a": 7.86, "c": 7.392}, "sites": [["K", "1a", 0, 0, 0], ["Ca", "1d", "1/3", "2/3", 0.5], ["Sb", "1f", "2/3", "1/3", 0.5], ["I", "6l", 0.3688, 0.0078, 0.7404]], "relaxed_in": "r²SCAN+rVV10", "starting_structure": "a calculated one from the Alexandria database"}, "values": {"refractive_index_at_long_wavelengths": 2.2, "electronic_permittivity": 4.86, "refractive_index_at_589_nm": 2.43, "refractive_index_at_589_nm_by_polarisation": {"across c": 2.44, "along c": 2.4}, "birefringence_at_long_wavelengths": 0.026, "birefringence_at_589_nm": 0.05, "abbe_number": 5.3, "onset_of_direct_absorption_at_1_per_μm_eV": 2.79, "onset_above_band_gap_eV": 0.03, "onset_of_direct_absorption_at_10_per_μm_eV": 2.93, "direct_absorption_at_589_nm_per_μm": 0, "efficiency_of_an_ideal_solar_cell_0.5_μm_thick_by_direct_absorption_percent": 7.1}, "ground_state": {"method": "r²SCAN+rVV10", "program": "dft", "energy_above_hull_meV_per_atom": 33, "magnetic_order": "none"}, "notes_on_the_results": {"notes": ["Every transition is moved up by 0.39 eV, which without the coupling would make the least direct gap 3.14 eV, as in HSE06. The coupling narrows r²SCAN's least direct gap by 0.34 eV, to 2.40 eV, which the shift makes 2.79 eV. It narrows r²SCAN's band gap by 0.38 eV, and the same change turns the 3.14 eV in HSE06 into 2.76 eV.", "Up to 10 eV, the mean ε₂, smoothed by 0.1 eV, has peaks of 5.5 at 3.6 eV, 6.5 at 4.4 eV and 4.9 at 7.7 eV.", "Sunlight (AM1.5G) offers 3.4 mA/cm² above the band gap of 2.76 eV, of which a film 500 nm thick on a mirror, with no reflection at its front, absorbs 3.1. With only the radiative loss of a perfect absorber with that gap, a film's efficiency would be 7.1%.", "Without the coupling, by the same functional and shift, absorption would reach 1 per μm at 3.14 eV, which is at its band gap of 3.14 eV; the index at 589 nm would be 2.38; the Abbe number would be 7.0; a film's efficiency would be 3.2%."]}, "run_times": {"this_property": ["r²SCAN single point, 2 runs (9 atoms): 11 s (3×3×3 k-mesh) and 21 s (5×5×5 k-mesh) on 4 vCPUs (Intel Xeon).", "r²SCAN single point with band energies, 3 runs (9 atoms, 3×3×3 k-mesh): from 34 s (bands at 40 k-points) to 47 s (bands at 55 k-points) on 4 vCPUs (Intel Xeon), summing to 1.9 min.", "HSE06 single point with band energies (9 atoms, 3×3×3 k-mesh, bands at 6 k-points): 66 s on 16 vCPUs (Intel Xeon).", "r²SCAN+SOC single point with band energies (9 atoms, 3×3×3 k-mesh, with a search for the band edges over many further k-points): 11 s on 16 vCPUs (Intel Xeon).", "r²SCAN+SOC single point with independent-particle optics (9 atoms, 4×4×4 k-mesh, 16×16×16 k-mesh for the optics, 278 bands): 33 min on 16 vCPUs (Intel Xeon).", "r²SCAN single point with independent-particle optics (9 atoms, 4×4×4 k-mesh, 16×16×16 k-mesh for the optics, 139 bands): 2.7 min on 16 vCPUs (Intel Xeon).", "r²SCAN single point with independent-particle optics (9 atoms, 4×4×4 k-mesh, 139 bands, k·p interpolation between the k-points): 93 s on 4 vCPUs (Intel Xeon).", "Together these used 10 vCPU-hours."]}}